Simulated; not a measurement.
{"material": "amorphous SiO₂/largely crystalline HfO₂ with an oxide layer of 50% Ce and 50% W", "family": "dipole layers between amorphous silica and largely crystalline hafnia", "design": {"dopant": "Ce", "codopant": "W", "share": 50}, "added_cations_1e14_per_cm2": {"Ce": 3.63, "W": 3.63}, "method": "Learned potentials made this structure. NEP89 quenched the two films, and PET-MAD relaxed them, and then, with every mass set to 25 u, melted the middle of the stack at 5000 K, held it at 3200 K for 4.5 ps, cooled it to 1400 K in 9 ps and then to 100 K, and relaxed it. r²SCAN at 500 eV (PAW, Γ point, dipole correction) then relaxed it for up to 12 steps, towards 0.12 eV/Å. Atoms tagged 0 stayed where the potentials put them, and those tagged 2 moved as one body. The undoped stacks' and crystalline oxides' values were calculated beforehand in the DFT code, with the same PAW files. A threshold shift is the vacuum step of a blank, which is the same stack with a layer of HfO₂, less this stack's.", "check_against_measurements": "This method missed its check: for six elements, differences between mean shifts were 0.32 V off, where 0.25 was allowed and predicting no change gives 0.44. That supports a large change's direction, and not its size. The other quantities are unchecked. No measured shift was compared for Ce. No measured shift was compared for W.", "limits": "There is no silicon channel, gate metal or fixed charge, and the layer was put at the interface by hand. The potentials have no explicit long-range electrostatics. PET-MAD's energies favour large dipoles more than r²SCAN's do, so it probably exaggerates differences between layers. The slab's free faces can set its gap. The melt's height is fixed by an assumed volume for each oxide, which the added thickness mostly repeats.", "note": "This is one small glass. Its step scatters from glass to glass by 0.6 to 1.2 V, depending on the layer, so only the mean of many is a prediction. A state's shares are as the DFT code divides it among the atoms, and another division would give other shares.", "zero_of_the_shifts": "The blank only adds HfO₂ to HfO₂, which should shift nothing, yet its vacuum step lies 0.26 ± 0.05 V from that of the stack with no layer, for an unknown cause. So the zero of these shifts is unsure by about that much, and those from the blank were mostly more negative than the measured ones.", "threshold_shift_of_all_cells_V": {"mean": -0.465, "standard_error": 0.059, "cells": 124, "mean_from_the_stack_with_no_layer": -0.196}, "r2SCAN": {"vacuum_step_hafnia_less_silica_eV": -1.137, "slab_gap_eV": 1.486, "highest_filled_state_shares": {"O": 0.91, "Si": 0.0, "Hf": 0.03, "W": 0.0, "Ce": 0.05}, "lowest_empty_state_shares": {"O": 0.05, "Si": 0.0, "Hf": 0.0, "W": 0.0, "Ce": 0.94}, "threshold_shift_V": 0.083, "largest_force_left_eV_per_angstrom": 0.45, "dopants": {"Ce": {"effective_coordination_number": 5.34, "oxygen_bond_angstrom": 2.255, "share_of_its_oxygens_on_Si": 0.1, "share_of_its_oxygens_on_Hf": 0.75}, "W": {"effective_coordination_number": 4.42, "oxygen_bond_angstrom": 1.838, "share_of_its_oxygens_on_Si": 0.14, "share_of_its_oxygens_on_Hf": 0.62}}, "Si_O_Si_bridges": 45, "oxygens_on_one_Si": 6, "O_O_bonds": 0}, "structure_from_the_learned_potentials": {"cell_angstrom": [10.5, 10.5, 30.0], "elements": "O Si O O O Si Si Si Si O O Si O O Si O O Si O O O Si O O O O O Si Si Si O O O O O Si O Si O Si O O O Si Si O O O Si Si O O Si O Si O O O O O O Si O O Si O O O O O O Si Hf O O Hf O Hf O Hf O O Hf O Hf O O O O O Hf Hf Hf O O Hf O O O Hf O Hf O Hf O O O O Hf Hf Hf Hf O Hf O O O Hf O O O O O Hf O Hf O O O O Hf O O O O Hf O O O O O Hf O O O O O W O O O O W Ce O O O O O O W O Ce Ce O O O O O Ce O W", "tags": "0001011010000111101011011110001101000101110000011001111010000110010101112222112111222211111122212211222211112211122221122121221111122111212222111111111111111111111111111111", "positions_angstrom": [[9.705, 2.914, 5.26], [5.353, 4.503, 6.67], [2.316, 9.972, 5.784], [6.222, 3.582, 10.527], [0.91, 6.389, 7.6], [9.154, 5.965, 11.856], [5.256, 9.125, 13.271], [0.956, 6.766, 6.001], [1.418, 7.129, 11.6], [6.154, 0.969, 7.866], [7.594, 1.298, 5.698], [10.492, 2.656, 8.41], [0.578, 3.699, 7.314], [7.616, 8.636, 10.017], [4.931, 2.675, 10.971], [1.434, 7.268, 9.973], [2.275, 10.256, 10.368], [9.18, 1.547, 6.036], [5.473, 10.032, 9.951], [6.654, 5.392, 6.291], [1.206, 3.735, 11.672], [2.54, 9.839, 11.963], [1.204, 1.643, 8.788], [2.281, 0.464, 13.078], [9.504, 10.069, 12.735], [5.327, 1.791, 12.242], [9.155, 4.365, 12.004], [7.882, 5.614, 7.296], [3.874, 9.891, 6.321], [2.011, 6.292, 8.786], [0.051, 6.587, 12.28], [6.344, 6.23, 9.944], [5.508, 2.968, 6.153], [2.551, 5.996, 11.904], [10.183, 0.298, 5.687], [0.75, 9.684, 6.25], [4.953, 0.424, 5.618], [7.667, 7.128, 9.557], [9.308, 1.839, 7.635], [2.472, 4.568, 11.118], [10.219, 10.328, 10.138], [3.792, 3.737, 11.388], [0.666, 5.363, 5.178], [6.073, 1.426, 6.3], [3.725, 6.947, 6.483], [9.153, 5.271, 6.452], [5.13, 4.514, 8.291], [2.26, 4.866, 9.519], [10.194, 3.346, 11.302], [10.303, 4.247, 5.993], [4.221, 5.457, 6.026], [9.953, 3.414, 9.709], [1.077, 0.062, 9.261], [7.806, 0.531, 10.898], [6.312, 4.687, 9.382], [3.804, 10.355, 7.885], [9.893, 1.868, 11.799], [2.442, 7.147, 5.547], [4.506, 8.368, 6.246], [0.769, 9.697, 7.883], [0.193, 8.203, 5.784], [6.799, 9.768, 10.805], [6.554, 9.242, 12.306], [7.91, 7.113, 7.947], [4.909, 0.551, 8.835], [1.58, 8.566, 12.259], [7.689, 4.542, 8.518], [4.399, 1.839, 9.675], [3.37, 6.848, 8.08], [4.014, 9.198, 12.243], [8.895, 6.431, 10.345], [9.355, 0.436, 11.337], [0.836, 6.569, 24.384], [0.827, 2.567, 22.816], [0.836, 5.092, 23.0], [4.334, 1.315, 24.396], [3.977, 9.424, 18.916], [1.009, 5.962, 17.173], [2.585, 5.418, 24.816], [2.426, 5.039, 19.845], [9.019, 3.999, 21.054], [2.349, 9.247, 21.164], [6.083, 3.978, 23.29], [6.086, 0.167, 24.822], [0.832, 1.312, 24.396], [7.832, 10.345, 23.002], [6.039, 9.055, 21.145], [1.56, 4.057, 18.295], [0.435, 9.992, 15.396], [10.467, 7.232, 16.088], [7.691, 2.457, 20.679], [4.378, 2.602, 20.543], [7.834, 6.568, 24.386], [4.33, 7.816, 22.808], [0.834, 10.347, 22.994], [7.359, 3.999, 16.967], [2.582, 2.609, 24.77], [7.829, 2.568, 22.81], [7.361, 5.743, 15.573], [1.022, 0.589, 20.689], [6.086, 7.858, 24.764], [7.833, 1.316, 24.394], [4.335, 10.343, 23.007], [2.584, 3.976, 23.294], [8.08, 0.522, 20.224], [9.123, 0.692, 17.461], [7.789, 9.061, 18.486], [5.134, 6.763, 19.743], [6.083, 9.23, 23.292], [9.583, 9.233, 23.28], [1.925, 0.928, 15.022], [3.184, 3.516, 16.965], [9.028, 7.254, 20.285], [4.334, 6.563, 24.391], [2.577, 7.861, 24.761], [9.576, 2.612, 24.772], [7.829, 7.818, 22.801], [0.733, 7.654, 20.546], [6.982, 5.442, 18.477], [9.585, 5.423, 24.814], [4.333, 5.092, 23.001], [10.016, 9.418, 21.072], [9.584, 7.863, 24.751], [4.183, 8.271, 20.643], [4.33, 2.564, 22.811], [2.582, 9.229, 23.286], [5.149, 4.541, 16.784], [4.072, 3.92, 19.065], [0.478, 5.649, 20.239], [2.677, 6.853, 20.676], [8.918, 5.395, 19.658], [9.585, 0.168, 24.812], [6.084, 5.416, 24.814], [10.414, 1.952, 19.918], [4.155, 1.514, 17.804], [7.968, 9.031, 20.442], [2.579, 0.166, 24.815], [6.091, 3.637, 21.207], [7.833, 5.095, 22.999], [0.836, 7.817, 22.797], [6.081, 2.609, 24.765], [9.582, 3.98, 23.295], [6.519, 2.21, 16.42], [2.085, 4.804, 15.941], [7.994, 3.0, 18.689], [8.429, 9.669, 15.432], [2.728, 3.762, 21.261], [9.307, 0.365, 14.405], [0.836, 7.673, 18.511], [7.938, 6.47, 12.847], [1.779, 1.856, 16.954], [5.228, 10.242, 14.414], [6.596, 6.117, 14.039], [5.574, 1.891, 14.381], [9.05, 3.333, 16.252], [3.579, 2.312, 15.17], [5.816, 4.635, 13.638], [0.094, 1.718, 14.588], [9.754, 5.154, 17.897], [1.208, 10.352, 18.748], [2.98, 0.194, 18.093], [5.455, 7.575, 13.921], [9.996, 8.98, 17.082], [7.066, 0.669, 18.052], [2.862, 1.231, 20.131], [5.926, 1.562, 19.757], [5.431, 7.366, 17.009], [7.93, 1.442, 14.106], [2.843, 10.048, 16.429], [10.256, 2.582, 17.793], [3.189, 6.081, 18.01], [5.108, 6.05, 18.023]]}, "structure_after_r2SCAN": {"cell_angstrom": [10.5, 10.5, 30.0], "elements": "O Si O O O Si Si Si Si O O Si O O Si O O Si O O O Si O O O O O Si Si Si O O O O O Si O Si O Si O O O Si Si O O O Si Si O O Si O Si O O O O O O Si O O Si O O O O O O Si Hf O O Hf O Hf O Hf O O Hf O Hf O O O O O Hf Hf Hf O O Hf O O O Hf O Hf O Hf O O O O Hf Hf Hf Hf O Hf O O O Hf O O O O O Hf O Hf O O O O Hf O O O O Hf O O O O O Hf O O O O O W O O O O W Ce O O O O O O W O Ce Ce O O O O O Ce O W", "tags": "0001011010000111101011011110001101000101110000011001111010000110010101112222112111222211111122212211222211112211122221122121221111122111212222111111111111111111111111111111", "positions_angstrom": [[9.705, 2.914, 5.26], [5.353, 4.503, 6.67], [2.316, 9.972, 5.784], [6.178, 3.581, 10.518], [0.91, 6.389, 7.6], [9.125, 5.984, 11.848], [5.154, 9.135, 13.214], [0.956, 6.766, 6.001], [1.391, 7.11, 11.598], [6.154, 0.969, 7.866], [7.594, 1.298, 5.698], [10.492, 2.656, 8.41], [0.578, 3.699, 7.314], [7.568, 8.65, 10.021], [4.869, 2.672, 10.878], [1.417, 7.252, 9.972], [2.252, 10.223, 10.306], [9.18, 1.547, 6.036], [5.437, 10.054, 9.966], [6.654, 5.392, 6.291], [1.159, 3.765, 11.658], [2.455, 9.828, 11.895], [1.204, 1.643, 8.788], [2.108, 0.47, 12.966], [9.359, 10.141, 12.781], [5.226, 1.673, 12.073], [9.089, 4.385, 11.964], [7.882, 5.614, 7.296], [3.874, 9.891, 6.321], [2.011, 6.292, 8.786], [0.038, 6.55, 12.286], [6.349, 6.228, 9.949], [5.508, 2.968, 6.153], [2.546, 5.994, 11.902], [10.183, 0.298, 5.687], [0.75, 9.684, 6.25], [4.953, 0.424, 5.618], [7.66, 7.147, 9.556], [9.308, 1.839, 7.635], [2.443, 4.57, 11.117], [10.198, 10.366, 10.175], [3.746, 3.706, 11.396], [0.666, 5.363, 5.178], [6.073, 1.426, 6.3], [3.725, 6.947, 6.483], [9.153, 5.271, 6.452], [5.13, 4.514, 8.291], [2.262, 4.864, 9.514], [10.148, 3.37, 11.29], [10.303, 4.247, 5.993], [4.221, 5.457, 6.026], [9.939, 3.427, 9.691], [1.035, 0.067, 9.257], [7.775, 0.562, 10.868], [6.313, 4.69, 9.379], [3.804, 10.355, 7.885], [9.848, 1.908, 11.811], [2.442, 7.147, 5.547], [4.506, 8.368, 6.246], [0.769, 9.697, 7.883], [0.193, 8.203, 5.784], [6.773, 9.799, 10.808], [6.48, 9.278, 12.301], [7.91, 7.113, 7.947], [4.909, 0.551, 8.835], [1.518, 8.556, 12.239], [7.689, 4.542, 8.518], [4.344, 1.878, 9.567], [3.37, 6.848, 8.08], [3.934, 9.227, 12.171], [8.9, 6.474, 10.339], [9.31, 0.47, 11.375], [0.394, 6.524, 24.037], [0.386, 2.522, 22.468], [0.394, 5.047, 22.653], [3.892, 1.27, 24.049], [3.632, 9.378, 18.642], [0.642, 5.826, 16.801], [2.144, 5.374, 24.469], [1.965, 4.993, 19.522], [8.61, 3.921, 20.711], [1.914, 9.198, 20.824], [5.641, 3.933, 22.943], [5.644, 0.122, 24.475], [0.39, 1.267, 24.048], [7.39, 10.301, 22.654], [5.618, 9.018, 20.799], [1.124, 4.012, 17.969], [0.102, 9.859, 15.339], [10.071, 7.057, 15.713], [7.253, 2.421, 20.342], [3.942, 2.566, 20.232], [7.392, 6.523, 24.039], [3.888, 7.771, 22.461], [0.392, 10.302, 22.647], [6.922, 4.015, 16.715], [2.141, 2.564, 24.423], [7.387, 2.523, 22.463], [7.117, 5.904, 15.515], [0.568, 0.548, 20.298], [5.644, 7.813, 24.416], [7.391, 1.272, 24.047], [3.893, 10.298, 22.66], [2.142, 3.932, 22.947], [7.682, 0.496, 19.832], [8.568, 0.658, 16.633], [7.318, 9.084, 18.152], [4.675, 6.665, 19.487], [5.642, 9.185, 22.944], [9.141, 9.188, 22.933], [1.564, 0.816, 14.88], [2.826, 3.439, 16.715], [8.61, 7.266, 19.834], [3.892, 6.518, 24.044], [2.136, 7.816, 24.414], [9.134, 2.568, 24.425], [7.388, 7.773, 22.454], [0.322, 7.637, 20.206], [6.563, 5.408, 18.232], [9.143, 5.378, 24.467], [3.891, 5.047, 22.654], [9.583, 9.394, 20.717], [9.142, 7.818, 24.404], [3.755, 8.213, 20.342], [3.888, 2.519, 22.464], [2.14, 9.184, 22.939], [4.778, 4.532, 16.479], [3.655, 3.886, 18.749], [0.039, 5.618, 19.974], [2.231, 6.814, 20.323], [8.557, 5.352, 19.343], [9.143, 0.124, 24.465], [5.642, 5.372, 24.467], [10.012, 1.861, 19.389], [3.851, 1.436, 17.548], [7.538, 9.012, 20.112], [2.137, 0.121, 24.468], [5.655, 3.605, 20.853], [7.391, 5.05, 22.652], [0.394, 7.772, 22.45], [5.639, 2.564, 24.418], [9.14, 3.935, 22.948], [6.066, 2.212, 16.183], [1.709, 4.638, 15.606], [7.57, 2.898, 18.322], [8.092, 9.245, 15.076], [2.282, 3.706, 20.914], [8.887, 0.27, 14.504], [0.428, 7.518, 18.148], [7.889, 6.5, 12.81], [1.472, 1.741, 16.82], [5.059, 10.22, 14.385], [6.475, 6.162, 13.916], [5.202, 1.889, 14.192], [8.542, 3.404, 15.832], [3.19, 2.245, 14.976], [5.762, 4.635, 13.539], [-0.269, 1.647, 14.666], [9.339, 5.054, 17.579], [0.839, 10.179, 18.457], [2.615, 0.148, 17.84], [5.286, 7.561, 13.797], [9.525, 8.711, 16.803], [6.548, 0.631, 17.724], [2.431, 1.185, 19.775], [5.497, 1.486, 19.502], [5.027, 7.37, 16.795], [7.504, 1.278, 14.057], [2.559, 9.973, 16.177], [9.819, 2.52, 17.248], [2.772, 6.015, 17.671], [4.688, 6.016, 17.757]]}, "run_times": ["melt and quench of 2 cells with the learned potential PET-MAD, 64 runs (172 atoms): 3,196 to 5,453 s each on 4 vCPUs (AMD EPYC).", "r²SCAN relaxation, 128 runs (172 atoms): 432 to 8,788 s each on 16 vCPUs (AMD EPYC, Intel Xeon).", "HSE06 single point, 4 runs (172 atoms): 599 to 1,943 s each on 16 vCPUs (AMD EPYC, Intel Xeon)."]}